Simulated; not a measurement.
{"formula": "BiGa2OF7", "space_group": "Imm2", "property": "Seebeck coefficient against doping and temperature", "of": {"carriers": "electrons"}, "method": {"name": "Boltzmann equation at a constant relaxation time, on HSE06's bands with spin–orbit coupling, as our own script fitted them to its levels and r²SCAN's", "program": "The DFT code and BoltzTraP2 26.3.1", "known_error": "In our only tests with gaps over 1 eV in r²SCAN, on three oxides and TiCoSb, whose gaps reach 2.2 eV, it fell short of all 14 measured coefficients, typically by a third."}, "notes": ["BoltzTraP2 interpolated the bands from 521 k-points that symmetry leaves distinct, and misses further points near the edges by about 1 meV.", "Each mass is that of one parabolic band with as many electrons and the same conductivity or Seebeck coefficient.", "The values without an axis are for grains of all orientations side by side.", "While one sign of carrier conducts, the coefficient depends on how the relaxation time changes with energy, and not on its length. The second set of values has scattering in proportion to the density of states, which in doped crystals missed measurements by more, nearly always falling short, and sometimes had the wrong sign.", "Doping only moves the Fermi level in the static crystal's bands, which is crude at 10²¹ per cm³. Phonon drag and polarons are left out, and whether the crystal can be so doped or so heated isn't calculated.", "The remaining notes are on the crystal's structure and ground state.", "With spin–orbit coupling a gap in r²SCAN is usually too narrow, so it needn't be nearer the real one than the gap without."], "caution": "Some of these results are doubtful; see the notes after them.", "structure": {"cell": {"a": 5.9, "b": 7.218, "c": 7.317}, "sites": [["Bi", "2a", 0, 0, 0], ["Ga", "4c", 0.2466, 0, 0.4572], ["O", "2a", 0, 0, 0.2912], ["F", "2a", 0, 0, 0.6398], ["F", "2b", 0, 0.5, 0.1263], ["F", "2b", 0, 0.5, 0.7893], ["F", "8e", 0.2498, 0.2396, 0.9799]], "relaxed_in": "r²SCAN", "starting_structure": "a calculated one, made by putting other elements into a structure from the Materials Project or the Crystallography Open Database and relaxing it with the learned potential PET-OMat"}, "values": {"net_doping_per_cm3": [1e+18, 1e+19, 1e+20, 1e+21], "seebeck_coefficient_microvolt_per_K": {"300 K": [-668, -470, -278, -110], "600 K": [-753, -555, -357, -166], "900 K": [-786, -588, -390, -192]}, "seebeck_coefficient_with_scattering_by_density_of_states_microvolt_per_K": {"300 K": [-586, -390, -205, -81], "600 K": [-702, -504, -309, -136], "900 K": [-758, -559, -362, -176]}, "seebeck_coefficient_by_axis_microvolt_per_K": {"a": {"300 K": [-646, -448, -256, -88], "600 K": [-725, -527, -330, -139], "900 K": [-760, -562, -363, -166]}, "b": {"300 K": [-654, -457, -264, -99], "600 K": [-736, -537, -340, -149], "900 K": [-768, -570, -372, -174]}, "c": {"300 K": [-728, -530, -332, -142], "600 K": [-796, -598, -399, -199], "900 K": [-818, -620, -421, -219]}}, "conductivity_over_relaxation_time_1e18_per_ohm_m_s": {"300 K": [0.012, 0.12, 1.2, 11], "600 K": [0.011, 0.11, 1.1, 10], "900 K": [0.0097, 0.097, 0.96, 9.1]}, "conductivity_over_relaxation_time_by_axis_1e18_per_ohm_m_s": {"a": {"300 K": [0.013, 0.13, 1.3, 9.7], "600 K": [0.0095, 0.094, 0.93, 7.8], "900 K": [0.0073, 0.073, 0.72, 6.4]}, "b": {"300 K": [0.016, 0.16, 1.5, 13], "600 K": [0.012, 0.12, 1.2, 11], "900 K": [0.0099, 0.099, 0.98, 8.9]}, "c": {"300 K": [0.0083, 0.083, 0.88, 11], "600 K": [0.011, 0.11, 1.1, 12], "900 K": [0.012, 0.12, 1.2, 12]}}, "fermi_level_above_the_conduction_band_bottom_eV": {"300 K": [-0.13, -0.07, -0.01, 0.09], "600 K": [-0.32, -0.2, -0.08, 0.06], "900 K": [-0.54, -0.36, -0.18, 0.02]}, "conductivity_mass_in_electron_masses": {"300 K": [2.3, 2.3, 2.3, 2.5], "600 K": [2.6, 2.6, 2.6, 2.8], "900 K": [2.9, 2.9, 2.9, 3.1]}, "seebeck_mass_in_electron_masses": {"300 K": [3.9, 3.9, 4.0, 4.1], "600 K": [3.7, 3.7, 3.7, 3.6], "900 K": [3.2, 3.2, 3.2, 3.0]}, "highest_power_factor_over_relaxation_time_1e10_W_per_m_K2_s": {"300 K": 14, "600 K": 28, "900 K": 33}, "doping_at_that_power_factor_per_cm3": {"300 K": 6e+20, "600 K": 1e+21, "900 K": 1e+21}, "seebeck_coefficient_at_that_power_factor_microvolt_per_K": {"300 K": -146, "600 K": -169, "900 K": -192}, "gap_of_these_bands_eV": 5.26}, "ground_state": {"method": "r²SCAN", "program": "dft", "energy_above_hull_meV_per_atom": 66, "magnetic_order": "none"}, "notes_on_the_results": {"notes": ["The bands are r²SCAN's, corrected by a fit to HSE06's own levels at 44 k-points. Near the edges the fit misses a point that is left out of it by about 4 meV, on average.", "The bands have a gap of 5.26 eV, against a gap of 4.38 eV in r²SCAN with spin–orbit coupling.", "Within 0.3 eV of their bottom, the conduction bands have minima at a point near k = (0.24, 0, 0) (2 valleys, in one spin–orbit branch) and at a point near k = (0, 0.45, 0.43) (4 valleys, in one spin–orbit branch, 0.04 eV higher). Here k is in the reciprocal axes of the conventional cell. Valleys with a barrier of under 15 meV between them count as one. Where the coupling parts the spins, a valley that is named for a point may lie beside it.", "The highest power factor is sought among the dopings of 10¹⁷ to 10²¹ per cm³ that give the coefficient the carriers' own sign, and leave the Fermi level within 0.5 eV of the gap. At 900 K it is still rising at one of those limits.", "The remaining notes are on the crystal's structure and ground state.", "Without spin–orbit coupling, a wide gap in r²SCAN of an oxide of Bi is typically within about 10% of the measured edge of absorption."]}, "run_times": {"this_property": ["r²SCAN+SOC single point with band energies, 8 runs (11 atoms, 4×4×4 k-mesh): from 7 s (bands at 19 k-points) to 33 s (bands at 113 k-points) on 16 vCPUs, summing to 2.3 min.", "Gaussian-process model of a hybrid's correction to the bands, 3 runs: 2 to 3 s each on 4 vCPUs (AMD EPYC), summing to 7 s.", "HSE06+SOC single point with band energies, 2 runs (11 atoms, 3×3×3 k-mesh, light settings): 53 s (bands at 16 k-points) and 72 s (bands at 20 k-points) on 16 vCPUs (AMD EPYC).", "BoltzTraP2, band interpolation and Boltzmann transport (11 atoms, 6 bands, 521 irreducible k-points): 6 s on 4 vCPUs (AMD EPYC).", "BoltzTraP2, band interpolation and search for valleys (11 atoms, 6 bands, 521 irreducible k-points): 3 s on 4 vCPUs (AMD EPYC).", "Together these used 72 vCPU-minutes."]}}